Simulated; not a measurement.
{"formula": "RbSb2", "space_group": "C2/m", "property": "refractive index and optical absorption", "method": {"name": "r²SCAN+rVV10 by independent particles, moved to HSE06's gap, without excitons, local fields, phonons or spin–orbit coupling", "program": "dft", "known_error": "In our tests on 54 crystals with direct gaps over 1.2 eV, it missed the refractive index measured below the gap by 3% on average, while Abbe numbers were about a quarter too high, and absorption near the edge was often only half the measured."}, "notes": ["If p, d or f levels of Sb form a band edge, spin–orbit coupling mixes them, which can brighten a weak or forbidden transition, though not one that parity forbids.", "Coordinates of k are in the reciprocal axes of the conventional cell.", "The remaining notes are on the crystal's structure and ground state.", "Without spin–orbit coupling, a narrow gap in r²SCAN+rVV10 of a compound of Sb, Te, Hg or Tl can be too wide as well as too narrow."], "caution": "Some of these results are doubtful; see the notes after them.", "structure": {"cell": {"a": 13.911, "b": 4.166, "c": 8.592, "beta": 105.25}, "sites": [["Rb", "4i", 0.1637, 0, 0.1993], ["Sb", "4i", 0.0968, 0, 0.6093], ["Sb", "4i", 0.4331, 0, 0.1847]], "relaxed_in": "r²SCAN+rVV10", "starting_structure": "a calculated one from the Materials Project"}, "values": {"refractive_index_at_long_wavelengths": 2.97, "electronic_permittivity": 8.79, "refractive_index_at_589_nm": 3.85, "refractive_index_at_589_nm_by_polarisation": {"at 20° from a": 3.0, "at 36° from c": 4.01, "along b": 4.45}, "birefringence_at_long_wavelengths": 0.649, "birefringence_at_589_nm": 1.454, "abbe_number": null, "onset_of_direct_absorption_at_1_per_μm_eV": 1.6, "onset_above_band_gap_eV": 0.71, "onset_of_direct_absorption_at_10_per_μm_eV": 1.86, "direct_absorption_at_589_nm_per_μm": 20, "efficiency_of_an_ideal_solar_cell_0.5_μm_thick_by_direct_absorption_percent": 15.3}, "ground_state": {"method": "r²SCAN+rVV10", "program": "dft", "energy_above_hull_meV_per_atom": 0, "magnetic_order": "none"}, "notes_on_the_results": {"notes": ["Every transition is moved up by 0.29 eV, which makes the least direct gap 1.24 eV, as in HSE06. The band gap in HSE06 is 0.88 eV, and without phonons nothing is absorbed between the two.", "The transition across r²SCAN+rVV10's least direct gap, at the zone-boundary point k = (1, 0, 0), is forbidden or nearly so: its Kane energy 2|p|²/m is under 0.01 eV. The first transition at that point whose mean Kane energy is 1 eV or more lies 0.97 eV higher.", "Direct absorption that is under 1 per μm, but can still matter in a thick piece, begins at the least direct gap of 1.24 eV.", "The polarisations' onsets lie close together: their spread, from where one reaches 1 per μm to where all do, is 0.05 eV.", "Up to 8 eV, the mean ε₂, smoothed, has peaks of 9.2 at 2.6 eV and 11 at 4.0 eV.", "Light of 589 nm lies above the direct gap, so the index there is the real part of a complex one, which we haven't tested and which can change fast with the wavelength. The mean index doesn't rise from 656 nm to 486, where it is 3.80 and 3.41, so it has no Abbe number.", "Sunlight (AM1.5G) offers 52.1 mA/cm² above the band gap of 0.88 eV, of which a film 500 nm thick on a mirror, with no reflection at its front, absorbs 28.5 by direct transitions. With only the radiative loss of a perfect absorber with that gap, a film's efficiency would be 15.3%. With so indirect a gap a real film also absorbs with a phonon's help, as silicon does, and could be far more efficient.", "Spin–orbit coupling, which is left out, narrows the least direct gap by 0.05 eV, and may move the onsets by as much.", "The onsets share the error of HSE06's gap. In our tests on 27 semiconductors to which it gave under 1 eV, HSE06 missed the measured gap by 0.2 eV on average."]}, "run_times": {"this_property": ["HSE06 single point with band energies (6 atoms, 80 k-points, bands at 5 k-points): 23 s on 16 vCPUs (AMD EPYC).", "r²SCAN+rVV10 single point with independent-particle optics, 2 runs (6 atoms, 144 k-points): 29 s (1 k-point for the optics, 12 empty bands) and 5.5 min (41 empty bands) on 4 vCPUs (AMD EPYC).", "Together these used 30 vCPU-minutes."]}}